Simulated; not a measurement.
{"material": "amorphous Hf₈₃Zr₁₇ oxide", "family": "amorphous high-κ oxides", "design": {"base": "Hf", "second": "Zr", "second_percent": 17, "third": null, "third_percent": 0, "fourth": null, "fourth_percent": 0, "nitrogen": 0}, "nominal_atomic_percent": {"Hf": 27.67, "O": 66.67, "Zr": 5.67}, "method": "One cell of this glass, which learned potentials quenched from the melt and DFT then relaxed. One cell's values scatter about the glass's. Springs kept the hot anions from pairing. So fast a quench leaves more disorder than a real glass has, and the composition may really crystallise or unmix. VASP then calculated the cells in r²SCAN+rVV10 at one k-point, without spin. A cell counts as relaxed if no force is over 0.15 eV/Å. A learned potential proposes how the ions follow a strain or a field, and directions in which it slides are pinned. That can leave one cell's modulus a fifth too high. The moduli are Voigt's averages, an upper bound. Neighbours are counted within 1.32 times the cation's usual distance to its three nearest anions, and their means are over the cations. The mean bond length averages each kind of bond's median. The formation energy is from the elements' crystals and molecules, whose runs had their own cutoff and k-meshes, with no correction. The electrons' responses are plain r²SCAN's. The spectrum is of independent electrons on a finer mesh, with the empty bands raised by HSE06's shift. Tauc's line is fitted where α is 30,000 to 200,000 per cm, and no gap is given where it ends well below the cells' lowest transitions. The index is at 633 nm, from ε∞ in a finite field, with that spectrum's dispersion.", "check_against_measurements": {"summary": "Against measurements on dense films and bulk glasses of oxides and oxynitrides, this method's mean error, and its root-mean-square error in a change, were: density 1% low and 5% (45 cases); Young's modulus 18% low and 21% (29 cases); index 1% high and 3% (34 cases); dielectric constant κ 3% low and 37% (76 cases); Tauc gap 13% low and 23% (31 cases, and 1 with no value). Over amorphous materials of all sorts, they were 1% high and 2% for 50 bond lengths, and 1% high and 13% for 53 coordination numbers. No formation energy or thermal conductivity was compared.", "properties": {"density": {"bar": "met", "least_change_taken_as_resolved": "12%"}, "Young's modulus": {"bar": "missed, with an error in a change of 21% (23% among films), against a bar of 11% and 64% for predicting no change", "least_change_taken_as_resolved": "26%"}, "refractive index": {"bar": "missed, with an error in a change of 4.1% among films, against a bar of 3.5% and 19% for predicting no change", "least_change_taken_as_resolved": "7%"}, "dielectric constant κ": {"bar": "missed, with an error in a change of 37% (45% among films), against a bar of 15% and 90% for predicting no change", "least_change_taken_as_resolved": "57%"}, "Tauc gap": {"bar": "missed, with an error in a change of 23%, against a bar of 9% and 39% for predicting no change", "least_change_taken_as_resolved": "26%"}, "mean bond length": {"bar": "missed, with an error in a change of 2.7% among films, against a bar of 2% and 22% for predicting no change", "least_change_taken_as_resolved": "4%"}, "mean coordination number": {"bar": "missed, with an error in a change of 13% (15% among films), against a bar of 10% and 69% for predicting no change", "least_change_taken_as_resolved": "17%"}}}, "atoms_in_the_cell": {"Hf": 28, "O": 66, "Zr": 5}, "density_g_per_cm3": 8.708, "youngs_modulus_gpa": 145.708, "mean_coordination": 6.606, "mean_bond_length_angstrom": 2.116, "formation_energy_ev_per_atom": -3.703, "static_dielectric_constant": 18.047, "refractive_index": 2.094, "tauc_gap_ev": 5.241, "bulk_modulus_gpa": 114.544, "shear_modulus_gpa": 56.564, "electronic_dielectric_constant": 4.255, "hse06_gap_between_levels_at_gamma_ev": 5.067, "failures": [], "structure_from_the_learned_potential": {"cubic_cell_side_angstrom": 10.885, "positions_angstrom": {"Hf": [[9.91, 5.217, 2.681], [2.002, 9.723, 8.146], [7.043, 10.069, 5.891], [8.694, 5.415, 5.819], [4.343, 3.862, 3.9], [6.875, 4.062, 2.018], [5.254, 4.341, 9.455], [1.445, 0.851, 5.736], [9.793, 10.724, 8.645], [4.888, 9.212, 2.587], [2.473, 10.194, 0.421], [10.109, 8.866, 5.978], [4.779, 1.699, 1.17], [8.191, 9.817, 0.448], [5.559, 7.001, 7.583], [10.808, 7.851, 0.309], [1.311, 5.073, 4.596], [6.645, 7.198, 4.329], [10.141, 3.209, 7.47], [2.365, 7.067, 2.271], [1.548, 2.282, 2.01], [0.022, 10.248, 2.782], [6.509, 2.305, 6.623], [0.296, 6.324, 7.782], [8.515, 5.736, 10.09], [3.141, 8.155, 5.619], [7.595, 1.975, 10.131], [6.008, 7.323, 0.377]], "O": [[5.789, 2.493, 2.786], [0.67, 3.884, 2.844], [0.319, 10.667, 7.075], [5.693, 0.904, 10.378], [3.962, 10.81, 1.863], [9.563, 0.696, 3.377], [8.346, 6.107, 3.822], [6.483, 2.96, 8.524], [2.959, 1.454, 0.308], [7.848, 7.801, 10.583], [8.646, 3.502, 2.711], [7.737, 10.642, 9.394], [6.976, 6.263, 6.227], [4.884, 7.219, 5.556], [3.066, 5.502, 3.333], [5.847, 7.41, 2.488], [3.493, 3.313, 9.189], [10.093, 4.44, 4.674], [0.75, 2.86, 0.301], [5.145, 3.053, 5.568], [1.43, 1.099, 3.764], [6.689, 5.862, 9.017], [3.582, 10.368, 9.392], [10.014, 6.869, 6.113], [8.454, 3.777, 10.473], [10.258, 6.769, 9.496], [4.459, 5.226, 7.737], [1.708, 8.675, 9.984], [8.214, 0.918, 0.792], [5.894, 0.462, 7.258], [7.091, 5.654, 0.838], [0.429, 9.512, 4.592], [9.349, 5.058, 7.864], [2.068, 5.838, 8.6], [9.95, 9.46, 10.163], [6.271, 8.894, 7.356], [0.968, 0.365, 1.328], [5.929, 5.037, 3.516], [2.719, 10.119, 6.212], [0.537, 8.338, 7.56], [1.842, 6.73, 5.676], [0.563, 6.507, 3.179], [5.92, 3.26, 0.305], [1.03, 0.259, 9.408], [5.157, 8.077, 9.498], [9.578, 9.061, 1.765], [6.259, 9.417, 0.97], [8.242, 3.398, 6.163], [5.87, 9.409, 4.328], [3.742, 8.247, 0.955], [0.756, 4.616, 6.579], [3.42, 2.926, 2.316], [1.271, 8.831, 1.684], [0.762, 3.548, 8.668], [8.804, 10.008, 7.025], [3.378, 8.042, 7.743], [1.677, 6.54, 0.459], [2.793, 3.882, 5.286], [3.254, 8.455, 3.593], [10.552, 2.023, 5.837], [2.243, 1.988, 7.16], [8.182, 8.571, 5.017], [7.563, 1.1, 5.262], [9.734, 6.18, 0.956], [9.257, 1.793, 8.666], [4.492, 5.83, 10.698]], "Zr": [[5.605, 10.206, 8.999], [1.764, 2.156, 9.697], [2.65, 4.063, 7.399], [9.099, 2.253, 4.388], [3.088, 7.079, 9.841]]}}, "structure_relaxed_by_dft": {"cubic_cell_side_angstrom": 10.747, "positions_angstrom": {"Hf": [[9.723, 5.106, 2.485], [2.107, 9.794, 7.954], [7.228, 9.946, 5.668], [8.572, 5.627, 5.626], [4.075, 3.703, 3.92], [6.751, 4.181, 2.264], [5.273, 4.351, 9.405], [1.407, 1.24, 5.729], [9.743, 10.577, 8.485], [4.886, 9.084, 2.489], [2.472, 10.067, 0.42], [10.073, 8.766, 5.693], [4.667, 1.773, 1.157], [8.158, 9.716, 0.474], [5.463, 7.037, 7.405], [10.74, 7.777, 0.242], [1.134, 4.951, 4.565], [6.331, 7.009, 4.284], [9.718, 3.409, 7.742], [2.342, 6.923, 2.243], [1.319, 2.212, 1.961], [0.008, 9.916, 2.928], [6.346, 2.411, 6.476], [0.459, 6.323, 7.522], [8.565, 5.795, 9.759], [2.812, 8.146, 5.52], [7.529, 1.926, 10.019], [6.092, 7.167, 0.305]], "O": [[5.575, 2.561, 2.88], [0.549, 3.875, 2.731], [0.362, 10.618, 6.88], [5.638, 0.95, 10.267], [3.987, 10.742, 1.885], [9.243, 10.154, 4.386], [8.006, 5.788, 3.535], [6.363, 2.91, 8.398], [2.842, 1.444, 0.304], [7.93, 7.73, 10.413], [8.494, 3.299, 2.692], [7.632, 10.512, 9.321], [6.673, 5.958, 6.117], [4.706, 7.349, 5.484], [2.904, 5.308, 3.382], [5.697, 7.188, 2.347], [3.458, 3.404, 9.167], [9.861, 4.37, 4.585], [0.499, 2.67, 0.304], [4.666, 3.213, 5.849], [0.353, 1.268, 3.776], [6.62, 5.911, 8.989], [3.605, 10.337, 9.27], [10.275, 6.727, 5.669], [8.587, 3.772, 9.668], [10.267, 6.923, 9.196], [4.43, 5.279, 7.758], [1.718, 8.626, 9.788], [8.243, 0.954, 0.848], [5.982, 0.5, 7.03], [7.243, 5.483, 0.808], [0.928, 8.983, 4.442], [9.176, 5.402, 7.636], [2.116, 5.803, 8.493], [9.905, 9.454, 10.106], [6.307, 8.85, 7.179], [0.985, 0.244, 1.523], [5.592, 5.012, 3.698], [2.732, 10.286, 6.027], [0.915, 8.274, 7.09], [2.168, 6.264, 5.784], [0.5, 6.396, 3.102], [6.019, 3.263, 0.404], [1.019, 0.299, 9.272], [5.161, 8.031, 9.367], [9.455, 8.86, 1.799], [6.25, 9.246, 0.936], [8.093, 3.506, 6.085], [6.064, 9.242, 4.125], [3.663, 8.264, 0.883], [0.709, 4.493, 6.567], [3.21, 2.826, 2.293], [1.258, 8.652, 1.694], [0.627, 3.679, 8.731], [8.785, 9.629, 7.018], [3.434, 8.117, 7.589], [1.739, 6.446, 0.405], [2.247, 3.192, 4.972], [3.312, 8.255, 3.52], [10.34, 2.15, 6.143], [2.213, 2.02, 7.366], [8.065, 7.902, 5.175], [7.479, 1.247, 5.094], [9.789, 6.014, 0.736], [9.024, 1.653, 8.508], [4.493, 5.791, 10.678]], "Zr": [[5.612, 10.123, 8.781], [1.715, 2.218, 9.533], [2.72, 4.107, 7.301], [9.166, 2.272, 4.505], [3.136, 7.071, 9.7]]}}, "run_times": ["melt and quench on the learned potential PET-MAD-S 1.6 (with VASP's single points, to correct its pressure), 6 runs (99 to 102 atoms): 6,706 to 9,769 s each on 4 vCPUs (AMD EPYC, Intel Xeon).", "r²SCAN+rVV10 relaxation in VASP, 6 runs (99 to 102 atoms): 361 to 1,533 s each on 16 vCPUs (AMD EPYC, Intel Xeon).", "r²SCAN response to a field in VASP, 4 runs (99 to 102 atoms): 930 to 2,171 s each on 16 vCPUs (AMD EPYC, Intel Xeon).", "r²SCAN+rVV10 force constants in VASP, 4 runs (99 to 102 atoms): 468 to 3,378 s each on 16 vCPUs (AMD EPYC).", "r²SCAN+rVV10 elastic constants in VASP, 6 runs (99 to 102 atoms): 842 to 2,136 s each on 16 vCPUs (AMD EPYC, Intel Xeon).", "HSE06 levels in VASP, 4 runs (99 to 102 atoms): 185 to 422 s each on 16 vCPUs (AMD EPYC, Intel Xeon).", "r²SCAN optical spectrum in VASP, 4 runs (99 to 102 atoms): 508 to 1,125 s each on 16 vCPUs (AMD EPYC, Intel Xeon)."]}